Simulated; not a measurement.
{"formula": "Zr5TiAl3", "space_group": "P6_3/mcm", "property": "relaxed structure and formation energy", "method": {"name": "r²SCAN", "program": "dft", "known_error": "On alloys and other crystals with few anions or none in our tests, it missed measured formation enthalpies by 0.05 eV per atom and volumes by 1.5% on average. Its competing phases and elements may have used any of our builds. Put on one zero, their energies agreed within 0.13 meV per atom in nine of ten, but about one magnetic run in fifty ended in another state."}, "notes": ["A learned potential took the relaxation's first steps, and DFT finished it. No distortion of lower symmetry was looked for, except any that an order of spins or orbitals brings, so the crystal may be unstable against one.", "The hull is built from a list of measured and predicted phases of these elements, in the same method. Most of those were relaxed by a learned potential and then loosely by DFT, which in a few left the potential's cell as it was.", "In our tests the cohesive energies of 22 transition metals missed by 0.4 eV per atom on average, and a compound carries its elements' errors in proportion.", "The states at the Fermi level are averaged over about 0.1 eV.", "A label such as Zr1 counts that element's sites, in the structure's order.", "The formation energy is relative to ω-Zr (lower in r²SCAN than its usual form), ω-Ti (lower in r²SCAN than its usual form) and fcc Al.", "Our list of phases has no other structure of this formula, so none was compared.", "r²SCAN can give a metal moments that are too large, or that the real one lacks, and can choose the wrong order."], "values": {"formation_energy_eV_per_atom": -0.378, "energy_above_hull_meV_per_atom": 24, "cohesive_energy_eV_per_atom": 5.26, "band_gap_eV": 0.0, "states_at_fermi_level_per_eV_per_atom": 0.76, "unenhanced_sommerfeld_coefficient_mJ_per_K2_per_mol_of_atoms": 1.8, "density_g_per_cm3": 5.37, "volume_Å3_per_atom": 20.08, "magnetic_order": "antiferromagnetic", "kind_of_order_is_decided_in_this_method": true, "net_moment_μB_per_formula_unit": 0.0, "dimensions_of_bonding": 3, "is_polar": false, "nearest_neighbours_Å": {"Zr–Al": 2.8, "Ti–Ti": 2.94, "Zr–Zr": 2.94}, "neighbours": {"Zr1": "8 Zr (2 at 2.94 and 6 at 3.23 Å) and 6 Al at 3.13 Å", "Zr2": "5 Al (2 at 2.80, 1 at 2.85 and 2 at 2.95 Å), 2 Ti at 3.06 Å and 4 Zr at 3.23 Å", "Ti": "2 Ti at 2.94 Å, 6 Zr at 3.06 Å and 6 Al at 3.24 Å", "Al": "9 Zr at 2.80 to 3.13 Å and 2 Ti at 3.24 Å"}, "shortest_distances_of_other_pairs_Å": {"Al–Al": 3.95}, "lowest_mixture_of_other_formulas": [{"formula": "Zr4Al3", "space_group": "P6/mmm", "share_of_atoms": 0.467, "formation_energy_eV_per_atom": -0.512, "structure_is_from": "the Materials Project"}, {"formula": "Zr3Al", "space_group": "Pm-3m", "share_of_atoms": 0.385, "formation_energy_eV_per_atom": -0.309, "structure_is_from": "the Materials Project"}, {"formula": "Ti3Al", "space_group": "P6_3/mmc", "share_of_atoms": 0.148, "formation_energy_eV_per_atom": -0.296, "structure_is_from": "the Materials Project"}], "energy_above_that_mixture_meV_per_atom": 24}, "structure": {"cell": {"a": 8.428, "c": 5.876}, "sites": [["Zr", "4d", "1/3", "2/3", 0], ["Zr", "6g", 0.3188, 0, 0.25], ["Ti", "2b", 0, 0, 0], ["Al", "6g", 0.6567, 0, 0.25]], "relaxed_in": "r²SCAN", "before_relaxation": {"source": "a calculated one from the Alexandria database", "space_group": "P6_3/mcm", "cell": {"a": 8.437, "c": 5.855}, "sites": [["Zr", "4d", "1/3", "2/3", 0], ["Zr", "6g", 0.3231, 0, 0.25], ["Ti", "2b", 0, 0, 0], ["Al", "6g", 0.6615, 0, 0.25]]}}, "run_times": {"relaxation_and_ground_state": ["The learned potential PET-MAD, first guess at the structure, which DFT may not use (18 atoms): 15 s on 4 vCPUs (AMD EPYC).", "r²SCAN single point, 2 runs (18 atoms): 11 s (175 k-points, light settings) and 18 s (36 k-points, spin-polarised) on 4 vCPUs (AMD EPYC).", "r²SCAN single point, 13 runs (spin-polarised): from 10 s (18 atoms, 175 k-points, light settings) to 71 s (36 atoms, 180 k-points) on 16 vCPUs (AMD EPYC), summing to 6.8 min.", "r²SCAN relaxation, 3 runs (spin-polarised): from 24 s (18 atoms, 175 k-points, 5 steps) to 95 s (36 atoms, 72 k-points, 6 steps) on 16 vCPUs (AMD EPYC), summing to 2.7 min.", "r²SCAN single point with band energies (36 atoms, 180 k-points, bands at 84 k-points, spin-polarised): 2.5 min on 16 vCPUs (AMD EPYC).", "Together these used 3.2 vCPU-hours."]}}